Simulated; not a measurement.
{"series": "Ions by the loss of I from HfClₙI, in the gas", "what_changes": "the number of Cl ligands, n", "about": "These values are gathered from the members' own records, and the series may have further members that aren't given here. A pair of members is compared in the methods that have both. The methods disagree on it if two put it in opposite orders, each by more than any stated margin, and it's otherwise too close to tell if one is within that margin. Signs are counted likewise. A percentage is null where the mean size is within the margin. Agreement between methods doesn't show that they're right.", "quantities": [{"quantity": "the threshold at 0 K of dissociative attachment, with the electron on what is lost, in eV", "methods_and_checks": ["A threshold is the least energy that an electron has to bring for the parts at rest, with no barrier or resonance calculated, and a negative one means that the step gives out energy. Single points in PySCF, in a triple-zeta basis with diffuse functions (quadruple zeta for CCSD(T)), on ωB97X-D3(BJ) structures, with a shared spin–orbit shift and, unless the value is vertical, zero-point energy. A member may never have been made. Each ion has the lowest form that any start reached. Other isomers weren't searched for, and may lie lower. Thresholds of attachment aren't checked against measurements."], "members": [{"member": "e⁻ + HfI → Hf + I⁻", "note": "In the reference determinant of B2GP-PLYP-D3(BJ), HfI is a mixture of spins (⟨S²⟩ is 1.01, against 0.75 for a pure doublet), which makes B2GP-PLYP-D3(BJ) less sure. One determinant may give only part of the spin–orbit lowering of the free Hf, so thresholds that produce it may be too high.", "ωB97M-V": 0.41, "PBE0-D3(BJ)": 0.49, "r²SCAN-D4": 0.49, "B2GP-PLYP-D3(BJ)": 0.65, "CCSD(T)": 0.51}, {"member": "e⁻ + HfCl2I → HfCl2 + I⁻", "note": "In the reference determinant of CCSD(T), HfCl2 is a mixture of spins (⟨S²⟩ is 0.51, against 0.00 for a pure singlet), which makes CCSD(T) and B2GP-PLYP-D3(BJ) less sure.", "ωB97M-V": 0.5, "PBE0-D3(BJ)": 0.79, "r²SCAN-D4": 0.88, "B2GP-PLYP-D3(BJ)": 0.87, "CCSD(T)": 0.62}, {"member": "e⁻ + HfCl3I → HfCl3 + I⁻", "ωB97M-V": 0.67, "PBE0-D3(BJ)": 0.73, "r²SCAN-D4": 0.7, "B2GP-PLYP-D3(BJ)": 0.92, "CCSD(T)": 0.71}], "agreement": {"margin": 0.05, "all methods": {"on_each_member's_sign": {"agree": 3, "disagree": 0}, "on_each_pair's_order": {"agree": 2, "disagree": 1}}, "PBE0-D3(BJ) against ωB97M-V": {"on_each_member's_sign": {"agree": 3, "disagree": 0}, "on_each_pair's_order": {"agree": 2, "disagree": 1}, "mean_difference": 0.143, "mean_absolute_difference_as_percent_of_the_mean_size": 27.2, "mean_absolute_difference_in_changes_between_members_as_percent_of_their_mean_size": 88.5}, "r²SCAN-D4 against ωB97M-V": {"on_each_member's_sign": {"agree": 3, "disagree": 0}, "on_each_pair's_order": {"agree": 2, "disagree": 1}, "mean_difference": 0.163, "mean_absolute_difference_as_percent_of_the_mean_size": 31.0, "mean_absolute_difference_in_changes_between_members_as_percent_of_their_mean_size": 134.6}, "B2GP-PLYP-D3(BJ) against ωB97M-V": {"on_each_member's_sign": {"agree": 3, "disagree": 0}, "on_each_pair's_order": {"agree": 2, "disagree": 0, "too_close_to_tell": 1}, "mean_difference": 0.287, "mean_absolute_difference_as_percent_of_the_mean_size": 54.4, "mean_absolute_difference_in_changes_between_members_as_percent_of_their_mean_size": 50.0}, "CCSD(T) against ωB97M-V": {"on_each_member's_sign": {"agree": 3, "disagree": 0}, "on_each_pair's_order": {"agree": 3, "disagree": 0}, "mean_difference": 0.0867, "mean_absolute_difference_as_percent_of_the_mean_size": 16.5, "mean_absolute_difference_in_changes_between_members_as_percent_of_their_mean_size": 30.8}}}, {"quantity": "the threshold at 0 K of dissociative ionisation, in eV", "methods_and_checks": ["A threshold is the least energy that an electron has to bring for the parts at rest, with no barrier or resonance calculated, and a negative one means that the step gives out energy. Single points in PySCF, in a triple-zeta basis with diffuse functions (quadruple zeta for CCSD(T)), on ωB97X-D3(BJ) structures, with a shared spin–orbit shift and, unless the value is vertical, zero-point energy. A member may never have been made. Each ion has the lowest form that any start reached. Other isomers weren't searched for, and may lie lower. The check that follows covers only the members that are marked as within it. On 16 measured thresholds of dissociative ionisation (of halomethanes, three hydrides and three carbonyls), ωB97M-V is off by a mean of 0.25 eV (2.1%), which passes the limit of 3% that was set beforehand, as do its trends."], "members": [{"member": "e⁻ + HfI → Hf⁺ + I + 2 e⁻", "note": "The spin–orbit shift, which is only rough for a transition metal's ions, is 0.39 eV for this value. In the reference determinant of B2GP-PLYP-D3(BJ), HfI is a mixture of spins (⟨S²⟩ is 1.01, against 0.75 for a pure doublet), which makes B2GP-PLYP-D3(BJ) less sure. Its own record has more doubts.", "ωB97M-V": 9.79, "PBE0-D3(BJ)": 10.04, "r²SCAN-D4": 10.04, "B2GP-PLYP-D3(BJ)": 10.06, "CCSD(T)": 9.89}, {"member": "e⁻ + HfCl2I → HfCl2⁺ + I + 2 e⁻", "ωB97M-V": 11.09, "PBE0-D3(BJ)": 11.16, "r²SCAN-D4": 11.23, "B2GP-PLYP-D3(BJ)": 11.25, "CCSD(T)": 11.17}, {"member": "e⁻ + HfCl3I → HfCl3⁺ + I + 2 e⁻", "ωB97M-V": 11.37, "PBE0-D3(BJ)": 11.45, "r²SCAN-D4": 11.48, "B2GP-PLYP-D3(BJ)": 11.59, "CCSD(T)": 11.45}], "agreement": {"margin": 0.05, "all methods": {"on_each_member's_sign": {"agree": 3, "disagree": 0}, "on_each_pair's_order": {"agree": 3, "disagree": 0}}, "PBE0-D3(BJ) against ωB97M-V": {"on_each_member's_sign": {"agree": 3, "disagree": 0}, "on_each_pair's_order": {"agree": 3, "disagree": 0}, "mean_difference": 0.133, "mean_absolute_difference_as_percent_of_the_mean_size": 1.2, "mean_absolute_difference_in_changes_between_members_as_percent_of_their_mean_size": 11.4}, "r²SCAN-D4 against ωB97M-V": {"on_each_member's_sign": {"agree": 3, "disagree": 0}, "on_each_pair's_order": {"agree": 3, "disagree": 0}, "mean_difference": 0.167, "mean_absolute_difference_as_percent_of_the_mean_size": 1.6, "mean_absolute_difference_in_changes_between_members_as_percent_of_their_mean_size": 8.9}, "B2GP-PLYP-D3(BJ) against ωB97M-V": {"on_each_member's_sign": {"agree": 3, "disagree": 0}, "on_each_pair's_order": {"agree": 3, "disagree": 0}, "mean_difference": 0.217, "mean_absolute_difference_as_percent_of_the_mean_size": 2.0, "mean_absolute_difference_in_changes_between_members_as_percent_of_their_mean_size": 7.0}, "CCSD(T) against ωB97M-V": {"on_each_member's_sign": {"agree": 3, "disagree": 0}, "on_each_pair's_order": {"agree": 3, "disagree": 0}, "mean_difference": 0.0867, "mean_absolute_difference_as_percent_of_the_mean_size": 0.8, "mean_absolute_difference_in_changes_between_members_as_percent_of_their_mean_size": 1.3}}}, {"quantity": "the threshold at 0 K of dissociative attachment, with the electron on what remains, in eV", "methods_and_checks": ["A threshold is the least energy that an electron has to bring for the parts at rest, with no barrier or resonance calculated, and a negative one means that the step gives out energy. Single points in PySCF, in a triple-zeta basis with diffuse functions (quadruple zeta for CCSD(T)), on ωB97X-D3(BJ) structures, with a shared spin–orbit shift and, unless the value is vertical, zero-point energy. A member may never have been made. Each ion has the lowest form that any start reached. Other isomers weren't searched for, and may lie lower. Thresholds of attachment aren't checked against measurements."], "members": [{"member": "e⁻ + HfCl2I → HfCl2⁻ + I", "note": "The spin–orbit shift, which is only rough for a transition metal's ions, is 0.37 eV for this value.", "ωB97M-V": 2.17, "PBE0-D3(BJ)": 2.48, "r²SCAN-D4": 2.65, "B2GP-PLYP-D3(BJ)": 2.44, "CCSD(T)": 2.21}, {"member": "e⁻ + HfCl3I → HfCl3⁻ + I", "ωB97M-V": 2.26, "PBE0-D3(BJ)": 2.5, "r²SCAN-D4": 2.6, "B2GP-PLYP-D3(BJ)": 2.5, "CCSD(T)": 2.2}], "agreement": {"margin": 0.05, "all methods": {"on_each_member's_sign": {"agree": 2, "disagree": 0}, "on_each_pair's_order": {"agree": 0, "disagree": 0, "too_close_to_tell": 1}}, "PBE0-D3(BJ) against ωB97M-V": {"on_each_member's_sign": {"agree": 2, "disagree": 0}, "on_each_pair's_order": {"agree": 0, "disagree": 0, "too_close_to_tell": 1}, "mean_difference": 0.275, "mean_absolute_difference_as_percent_of_the_mean_size": 12.4, "mean_absolute_difference_in_changes_between_members_as_percent_of_their_mean_size": 77.8}, "r²SCAN-D4 against ωB97M-V": {"on_each_member's_sign": {"agree": 2, "disagree": 0}, "on_each_pair's_order": {"agree": 0, "disagree": 0, "too_close_to_tell": 1}, "mean_difference": 0.41, "mean_absolute_difference_as_percent_of_the_mean_size": 18.5, "mean_absolute_difference_in_changes_between_members_as_percent_of_their_mean_size": 155.6}, "B2GP-PLYP-D3(BJ) against ωB97M-V": {"on_each_member's_sign": {"agree": 2, "disagree": 0}, "on_each_pair's_order": {"agree": 1, "disagree": 0}, "mean_difference": 0.255, "mean_absolute_difference_as_percent_of_the_mean_size": 11.5, "mean_absolute_difference_in_changes_between_members_as_percent_of_their_mean_size": 33.3}, "CCSD(T) against ωB97M-V": {"on_each_member's_sign": {"agree": 2, "disagree": 0}, "on_each_pair's_order": {"agree": 0, "disagree": 0, "too_close_to_tell": 1}, "mean_difference": -0.01, "mean_absolute_difference_as_percent_of_the_mean_size": 2.3, "mean_absolute_difference_in_changes_between_members_as_percent_of_their_mean_size": 111.1}}}]}